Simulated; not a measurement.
{"material": "amorphous Zn₅₅Sn₃₀In₁₅ oxide", "family": "amorphous oxide semiconductors", "design": {"base": "Zn", "second": "Sn", "second_percent": 30, "third": "In", "third_percent": 15, "fourth": null, "fourth_percent": 0}, "nominal_atomic_percent": {"In": 6.32, "O": 57.89, "Sn": 12.63, "Zn": 23.16}, "method": "One cell of this glass, which learned potentials quenched from the melt and DFT then relaxed. One cell's values scatter about the glass's. Springs kept the hot anions from pairing. So fast a quench leaves more disorder than a real glass has, and the composition may really crystallise or unmix. VASP then calculated the cells in r²SCAN+rVV10 at one k-point, without spin. A cell counts as relaxed if no force is over 0.15 eV/Å. A learned potential proposes how the ions follow a strain or a field, and directions in which it slides are pinned. That can leave one cell's modulus a fifth too high. The moduli are Voigt's averages, an upper bound. Neighbours are counted within 1.32 times the cation's usual distance to its three nearest anions, and their means are over the cations. The mean bond length averages each kind of bond's median. The formation energy is from the elements' crystals and molecules, whose runs had their own cutoff and k-meshes, with no correction. The electrons' responses are plain r²SCAN's. ε∞ is from our DFT code, by perturbation theory on a 3×3×3 mesh, with the cells as VASP had relaxed them. The ions' part of κ is VASP's, with Born charges from a finite field at one k-point. The spectrum is VASP's, of independent electrons on a 3×3×3 mesh, with the empty bands raised by HSE06's shift. Tauc's line is fitted where α is 30,000 to 200,000 per cm, and no gap is given where it ends well below the cells' lowest transitions. The index is at 633 nm, from our DFT code's ε∞, with that spectrum's dispersion.", "check_against_measurements": {"summary": "Against measurements on dense films and bulk glasses of oxides and oxynitrides, this method's mean error, and its root-mean-square error in a change, were: density 1% low and 5% (45 cases); Young's modulus 18% low and 21% (29 cases); index 1% high and 3% (34 cases); dielectric constant κ 3% low and 37% (76 cases); Tauc gap 13% low and 23% (31 cases, and 1 with no value). Over amorphous materials of all sorts, they were 1% high and 2% for 50 bond lengths, and 1% high and 13% for 53 coordination numbers. No formation energy or thermal conductivity was compared. Those cases had ε∞ from VASP's finite field at one k-point, so the index and κ with our DFT code's ε∞ haven't been compared with measurements.", "properties": {"density": {"bar": "met", "least_change_taken_as_resolved": "12%"}, "Young's modulus": {"bar": "missed, with an error in a change of 21% (23% among films), against a bar of 11% and 64% for predicting no change", "least_change_taken_as_resolved": "26%"}, "refractive index": {"bar": "missed, with an error in a change of 4.1% among films, against a bar of 3.5% and 19% for predicting no change", "least_change_taken_as_resolved": "7%"}, "dielectric constant κ": {"bar": "missed, with an error in a change of 37% (45% among films), against a bar of 15% and 90% for predicting no change", "least_change_taken_as_resolved": "57%"}, "mean bond length": {"bar": "missed, with an error in a change of 2.7% among films, against a bar of 2% and 22% for predicting no change", "least_change_taken_as_resolved": "4%"}, "mean coordination number": {"bar": "missed, with an error in a change of 13% (15% among films), against a bar of 10% and 69% for predicting no change", "least_change_taken_as_resolved": "17%"}}}, "atoms_in_the_cell": {"In": 6, "O": 56, "Sn": 12, "Zn": 23}, "density_g_per_cm3": 6.154, "youngs_modulus_gpa": 112.132, "mean_coordination": 4.976, "mean_bond_length_angstrom": 2.047, "formation_energy_ev_per_atom": -1.678, "static_dielectric_constant": 13.575, "refractive_index": 2.146, "bulk_modulus_gpa": 100.719, "shear_modulus_gpa": 42.654, "electronic_dielectric_constant": 4.332, "hse06_gap_between_levels_at_gamma_ev": 1.663, "failures": [], "structure_from_the_learned_potential": {"cubic_cell_side_angstrom": 10.689, "positions_angstrom": {"In": [[6.617, 5.748, 0.703], [7.785, 0.081, 8.669], [5.643, 8.712, 2.816], [0.308, 9.452, 9.817], [3.994, 4.392, 9.763], [8.513, 7.213, 3.401]], "O": [[7.411, 7.411, 1.652], [8.8, 1.958, 9.34], [0.041, 3.083, 5.839], [6.269, 1.134, 9.79], [5.529, 1.703, 3.215], [1.769, 8.111, 0.309], [7.302, 6.896, 7.997], [5.724, 5.162, 2.595], [9.56, 5.607, 4.222], [2.88, 1.309, 4.429], [1.47, 6.051, 6.098], [4.527, 7.305, 6.989], [6.996, 10.412, 4.741], [7.93, 2.659, 4.276], [8.141, 1.271, 6.837], [4.316, 9.491, 4.513], [1.334, 8.81, 7.976], [10.485, 7.792, 2.701], [9.085, 9.348, 7.73], [1.708, 8.409, 4.572], [6.394, 9.51, 7.262], [7.991, 4.628, 10.136], [8.317, 3.939, 7.09], [4.154, 7.447, 2.055], [5.414, 4.331, 8.105], [9.626, 7.965, 10.437], [2.917, 5.049, 0.809], [3.292, 2.515, 9.254], [6.943, 9.145, 9.861], [9.543, 8.424, 4.944], [3.59, 0.012, 6.98], [4.233, 10.156, 1.583], [1.626, 5.626, 3.072], [10.601, 5.155, 0.866], [0.324, 0.918, 8.033], [0.885, 2.423, 0.572], [5.154, 6.461, 10.056], [9.608, 10.566, 0.285], [9.361, 0.294, 3.168], [6.713, 7.617, 4.39], [1.109, 10.643, 2.325], [5.694, 3.682, 0.382], [10.36, 6.198, 8.397], [3.373, 3.609, 2.935], [0.202, 2.817, 3.027], [0.559, 0.087, 5.274], [4.31, 8.988, 9.584], [1.959, 0.045, 10.057], [5.335, 1.776, 6.227], [5.716, 4.28, 5.444], [2.821, 5.507, 8.317], [4.009, 6.088, 4.712], [0.397, 3.548, 8.584], [8.252, 2.127, 1.552], [6.935, 10.102, 1.891], [3.106, 3.58, 6.338]], "Sn": [[4.18, 5.276, 6.77], [7.435, 0.965, 3.151], [3.65, 5.65, 2.726], [5.744, 7.965, 8.588], [7.035, 2.833, 6.05], [1.315, 4.03, 1.727], [0.588, 6.661, 4.467], [7.367, 2.663, 10.493], [5.359, 10.488, 5.913], [9.746, 2.412, 7.567], [0.079, 9.586, 3.712], [10.266, 1.262, 1.573]], "Zn": [[2.915, 9.862, 8.599], [5.501, 10.326, 0.086], [2.396, 9.857, 1.058], [1.295, 4.303, 7.008], [3.586, 7.486, 0.119], [1.461, 1.9, 9.42], [3.897, 2.109, 7.562], [8.038, 9.134, 5.977], [3.992, 2.938, 4.717], [6.063, 5.853, 4.457], [2.45, 10.334, 5.443], [9.042, 7.52, 8.575], [3.856, 0.627, 2.983], [1.401, 6.867, 7.966], [9.58, 3.687, 4.308], [0.072, 10.004, 6.992], [1.059, 1.948, 4.637], [10.134, 4.85, 9.715], [3.49, 7.842, 5.333], [0.27, 7.033, 0.902], [7.251, 5.031, 8.284], [5.226, 3.254, 2.188], [8.248, 9.055, 0.67]]}}, "structure_relaxed_by_dft": {"cubic_cell_side_angstrom": 10.679, "positions_angstrom": {"In": [[6.607, 5.746, 0.71], [7.792, 0.081, 8.667], [5.628, 8.714, 2.826], [0.293, 9.435, 9.793], [3.991, 4.386, 9.751], [8.509, 7.208, 3.394]], "O": [[7.376, 7.407, 1.672], [8.791, 1.969, 9.332], [0.04, 3.086, 5.839], [6.264, 1.134, 9.78], [5.522, 1.703, 3.22], [1.761, 8.09, 0.295], [7.293, 6.896, 7.974], [5.715, 5.156, 2.601], [9.555, 5.604, 4.203], [2.876, 1.311, 4.416], [1.485, 6.054, 6.089], [4.531, 7.284, 6.992], [6.994, 10.403, 4.739], [7.924, 2.656, 4.277], [8.124, 1.279, 6.841], [4.313, 9.468, 4.522], [1.334, 8.803, 7.957], [10.467, 7.798, 2.688], [9.075, 9.329, 7.728], [1.719, 8.408, 4.548], [6.379, 9.498, 7.261], [7.992, 4.636, 10.14], [8.316, 3.944, 7.078], [4.16, 7.443, 2.047], [5.418, 4.318, 8.099], [9.61, 7.947, 10.438], [2.922, 5.063, 0.804], [3.295, 2.507, 9.246], [6.936, 9.137, 9.854], [9.549, 8.401, 4.953], [3.579, 0.031, 6.968], [4.226, 10.14, 1.581], [1.627, 5.629, 3.082], [10.596, 5.136, 0.882], [0.315, 0.911, 8.018], [0.899, 2.429, 0.567], [5.153, 6.451, 10.04], [9.595, 10.558, 0.271], [9.355, 0.287, 3.154], [6.73, 7.632, 4.415], [1.113, 10.625, 2.311], [5.681, 3.684, 0.382], [10.35, 6.184, 8.373], [3.356, 3.602, 2.914], [0.203, 2.813, 3.027], [0.558, 0.087, 5.262], [4.297, 8.979, 9.574], [1.937, 0.035, 10.047], [5.327, 1.785, 6.208], [5.712, 4.286, 5.434], [2.822, 5.496, 8.306], [4.013, 6.088, 4.71], [0.398, 3.55, 8.581], [8.245, 2.123, 1.55], [6.928, 10.096, 1.898], [3.099, 3.573, 6.322]], "Sn": [[4.183, 5.258, 6.757], [7.437, 0.966, 3.154], [3.648, 5.655, 2.73], [5.735, 7.958, 8.588], [7.025, 2.841, 6.048], [1.332, 4.022, 1.74], [0.586, 6.668, 4.467], [7.359, 2.668, 10.487], [5.357, 10.486, 5.908], [9.739, 2.417, 7.56], [0.078, 9.581, 3.705], [10.27, 1.261, 1.56]], "Zn": [[2.912, 9.864, 8.587], [5.487, 10.321, 0.086], [2.396, 9.827, 1.047], [1.298, 4.305, 7.004], [3.571, 7.459, 0.105], [1.461, 1.896, 9.407], [3.852, 2.079, 7.533], [7.993, 9.049, 5.977], [4.007, 2.925, 4.705], [6.065, 5.866, 4.451], [2.453, 10.318, 5.419], [9.027, 7.503, 8.577], [3.842, 0.642, 2.961], [1.408, 6.865, 7.963], [9.573, 3.69, 4.301], [0.058, 9.986, 6.964], [1.055, 1.95, 4.645], [10.126, 4.851, 9.716], [3.476, 7.829, 5.366], [0.272, 7.013, 0.901], [7.255, 5.029, 8.277], [5.219, 3.247, 2.185], [8.231, 9.04, 0.683]]}}, "run_times": ["r²SCAN response to a field in our DFT code, 4 runs (95 to 100 atoms): 29 to 37 s each on one H100."]}